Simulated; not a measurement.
{"formula": "Bi3In5S12", "space_group": "C2/m", "property": "Bader charges", "method": {"name": "r²SCAN, with Bader's analysis of the density", "program": "our DFT code", "known_error": "In our tests on over 100 crystals, our DFT code's and VASP's mean charges of an element differed by 0.01 e in the median, and by about 0.3 e at most, in perchlorates, where our DFT code's match a calculation with all the electrons."}, "notes": ["Sites are numbered by element in the order of the structure's list, and are given only where an element's atoms differ by 0.05 e or more.", "A Bader charge is not an oxidation state: in a salt it's usually smaller, and in an alloy it also counts how the atoms share the space.", "Our own script averages the atoms' charges, and gives any maximum of the density on a bond between two like atoms of a non-metal or metalloid to those atoms.", "The values leave out spin–orbit coupling.", "The remaining notes are on the crystal's structure and ground state.", "With spin–orbit coupling a gap in r²SCAN is usually too narrow, so it needn't be nearer the real one than the gap without."], "caution": "The crystal's structure or ground state is in some doubt; see the notes after the results.", "values": {"mean_charges_e": {"Bi": 1.37, "In": 1.44, "S": -0.94}, "charges_of_unlike_sites_e": {"S1": -0.93, "S2": -0.96, "S3": -1.0, "S4": -0.98, "S5": -0.79, "S6": -0.92, "S7": -1.0, "S8": -0.77, "S9": -0.99, "S10": -0.96, "S11": -0.92, "S12": -1.07}, "mean_basin_volumes_Å3": {"Bi": 22.6, "In": 15.4, "S": 26.9}}, "structure": {"cell": {"a": 33.419, "b": 3.892, "c": 14.47, "beta": 90.38}, "sites": [["Bi", "4i", 0.1345, 0, 0.4852], ["Bi", "4i", 0.3228, 0, 0.7699], ["Bi", "4i", 0.447, 0, 0.2904], ["In", "2a", 0, 0, 0], ["In", "2c", 0, 0, 0.5], ["In", "4i", 0.0698, 0, 0.2199], ["In", "4i", 0.2179, 0, 0.916], ["In", "4i", 0.3265, 0, 0.28], ["In", "4i", 0.4021, 0, 0.0059], ["S", "4i", 0.0057, 0, 0.3187], ["S", "4i", 0.0621, 0, 0.9015], ["S", "4i", 0.1144, 0, 0.6816], ["S", "4i", 0.1251, 0, 0.1029], ["S", "4i", 0.1931, 0, 0.3481], ["S", "4i", 0.2216, 0, 0.7372], ["S", "4i", 0.2277, 0, 0.0902], ["S", "4i", 0.3184, 0, 0.4591], ["S", "4i", 0.3376, 0, 0.1015], ["S", "4i", 0.397, 0, 0.6897], ["S", "4i", 0.4473, 0, 0.473], ["S", "4i", 0.4661, 0, 0.8946]], "relaxed_in": "r²SCAN", "starting_structure": "a calculated one from the Materials Project"}, "ground_state": {"method": "r²SCAN", "program": "our DFT code", "energy_above_hull_meV_per_atom": 10, "magnetic_order": "none"}, "notes_on_the_results": {"notes": ["The remaining notes are on the crystal's structure and ground state.", "The ground state's band edges weren't searched for again with spin–orbit coupling, so its gap with that may be too wide.", "Spin–orbit coupling narrows the gap in r²SCAN little, if at all. In our tests on such compounds of Pb, Bi or Po, that gap was typically 20 to 30% narrower than HSE06's, which may itself be too wide."]}, "run_times": {"this_property": ["Our DFT code, r²SCAN single point with Bader charges (40 atoms, 45 k-points): 17 s on 16 vCPUs (AMD EPYC)."]}}